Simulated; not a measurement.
{"formula": "Rb2YGaBr6", "space_group": "P2_1/c", "property": "relaxed structure and formation energy", "method": {"name": "r²SCAN+rVV10", "program": "dft"}, "notes": ["A learned potential took the relaxation's first steps, and DFT finished it. No distortion of lower symmetry was looked for, except any that an order of spins or orbitals brings, so the crystal may be unstable against one.", "The hull is built from a list of measured and predicted phases of these elements, in the same method. Most of those were relaxed by a learned potential and then loosely by DFT, which in a few left the potential's cell as it was.", "In our tests the cohesive energies of 22 transition metals missed by 0.4 eV per atom on average, and a compound carries its elements' errors in proportion.", "A label such as Br1 counts that element's sites, in the structure's order.", "Our list of phases has no other structure of this formula, so none was compared.", "The gap of a halide in r²SCAN+rVV10 is typically 25 to 35% too narrow, by our tests."], "values": {"formation_energy_eV_per_atom": -1.783, "energy_above_hull_meV_per_atom": 50, "cohesive_energy_eV_per_atom": 3.58, "band_gap_eV": 3.41, "gap_is_direct": false, "least_direct_gap_eV": 3.48, "density_g_per_cm3": 3.84, "volume_Å3_per_atom": 34.99, "magnetic_order": "none", "dimensions_of_bonding": 3, "is_polar": false, "nearest_neighbours_Å": {"Y–Br": 2.78, "Ga–Br": 3.02, "Rb–Br": 3.4}, "neighbours": {"Rb": "8 Br at 3.40 to 3.83 Å [1 more Br at 4.36 Å]", "Y": "6 Br (2 at 2.78 and 4 at 2.80 Å) [YBr₆ octahedron]", "Ga": "6 Br (2 at 3.02, 2 at 3.06 and 2 at 3.09 Å) [GaBr₆ octahedron, angles 85 to 95°]", "Br1": "1 Y at 2.78 Å, 1 Ga at 3.02 Å and 2 Rb at 3.41 Å", "Br2": "1 Y at 2.80 Å, 1 Ga at 3.06 Å and 3 Rb (1 at 3.46, 1 at 3.64 and 1 at 3.83 Å)", "Br3": "1 Y at 2.80 Å, 1 Ga at 3.09 Å and 3 Rb (1 at 3.40, 1 at 3.60 and 1 at 3.78 Å)"}, "lowest_mixture_of_other_formulas": [{"formula": "Rb2YBr5", "space_group": "Pnma", "share_of_atoms": 0.533, "formation_energy_eV_per_atom": -2.122, "structure_is_by_analogy": true}, {"formula": "RbGaBr3", "space_group": "P2_1/c", "share_of_atoms": 0.25, "formation_energy_eV_per_atom": -1.383, "structure_is_from": "Alexandria"}, {"formula": "RbY2Br7", "space_group": "Pnma", "share_of_atoms": 0.167, "formation_energy_eV_per_atom": -2.134, "structure_is_by_analogy": true}, {"formula": "Ga", "share_of_atoms": 0.05}], "energy_above_that_mixture_meV_per_atom": 50}, "structure": {"cell": {"a": 7.561, "b": 8.279, "c": 13.341, "beta": 123.08}, "sites": [["Rb", "4e", 0.2849, 0.0862, 0.7488], ["Y", "2a", 0, 0, 0], ["Ga", "2d", 0.5, 0, 0.5], ["Br", "4e", 0.1406, 0.0209, 0.2407], ["Br", "4e", 0.2183, 0.7081, 0.0468], ["Br", "4e", 0.3522, 0.1765, 0.0456]], "relaxed_in": "r²SCAN+rVV10", "before_relaxation": {"source": "a calculated one from the Alexandria database", "space_group": "P2_1/c", "cell": {"a": 7.947, "b": 8.338, "c": 13.862, "beta": 124.56}, "sites": [["Rb", "4e", 0.2735, 0.0707, 0.7505], ["Y", "2a", 0, 0, 0], ["Ga", "2d", 0.5, 0, 0.5], ["Br", "4e", 0.1424, 0.0238, 0.2373], ["Br", "4e", 0.2319, 0.7172, 0.049], ["Br", "4e", 0.3342, 0.1873, 0.0465]]}}, "notes_on_the_results": {"notes": ["Through its 6 Br, Y shares corners with 6 Ga. Through its 6 Br, Ga shares corners with 6 Y. That count leaves out Rb.", "The formation energy is relative to bcc Rb, hcp Y (ferromagnetic in r²SCAN+rVV10, unlike the real metal; the moments lower that metal by about 40 meV per Y atom), α-Ga and solid Br₂.", "No moments survive from a start with parallel spins.", "The band gap is indirect, from the zone-boundary point k = (0, 0.5, 0.5) to the zone-boundary point k = (0.5, 0, 0). The least direct gap lies at the zone-boundary point k = (0.5, 0, 0). Here k is in the reciprocal axes of the conventional cell."], "on_the_method": {"known_error": "On compounds with a large volume per atom in our tests, it missed measured formation enthalpies by 0.06 eV per atom and volumes by 1.7% on average. Its competing phases and elements may have used any of our builds. Put on one zero, their energies agreed within 0.13 meV per atom in nine of ten, but about one magnetic run in fifty ended in another state."}}, "run_times": {"relaxation_and_ground_state": ["The learned potential PET-MAD, first guess at the structure, which DFT may not use (20 atoms): 11 s on 4 vCPUs (Intel Xeon).", "r²SCAN+rVV10 single point (20 atoms, 18 k-points, spin-polarised): 11 s on 16 vCPUs (Intel Xeon).", "r²SCAN+rVV10 relaxation, 2 runs (20 atoms): 13 s (18 k-points, 6 steps) and 20 s (60 k-points, 2 steps) on 16 vCPUs (Intel Xeon).", "r²SCAN+rVV10 single point with band energies, 3 runs (20 atoms, 18 k-points): from 7 s (bands at 10 k-points) to 22 s (bands at 57 k-points) on 16 vCPUs, summing to 40 s.", "Together these used 23 vCPU-minutes."]}}